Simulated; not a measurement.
{"series": "Te on Se in 2H-WSe₂", "what_changes": "the dopant's concentration, and with it the shape of its ordered array", "about": "These values are gathered from the members' own records, and the series may have further members that aren't given here. A pair of members is compared in the methods that have both. The methods disagree on it if two put it in opposite orders, each by more than any stated margin, and it's otherwise too close to tell if one is within that margin. Signs are counted likewise. A percentage is null where the mean size is within the margin. Agreement between methods doesn't show that they're right.", "quantities": [{"quantity": "free electrons for each dopant, with holes negative", "methods_and_checks": ["Plane-wave PAW calculations in VASP 6.6.1 (our patched build) of ordered supercells with the undoped lattice, on r²SCAN's structures (with rVV10 in a layered host), with no spin–orbit coupling. Our own script unfolds their bands onto the host's."], "members": [{"member": "1% of the Se sites (3.2×10²⁰ cm⁻³)", "r²SCAN": 0.0, "TASK": 0.0, "LAK": 0.0}, {"member": "2.08% of the Se sites (6.7×10²⁰ cm⁻³)", "HSE06": 0.0, "r²SCAN": 0.0, "TASK": 0.0, "LAK": 0.0}, {"member": "6.25% of the Se sites (2.0×10²¹ cm⁻³)", "HSE06": 0.0, "r²SCAN": 0.0, "TASK": 0.0, "LAK": 0.0}], "agreement": {"margin": 0.15, "all methods": {"on_each_member's_sign": {"agree": 0, "disagree": 0, "too_close_to_tell": 3}, "on_each_pair's_order": {"agree": 0, "disagree": 0, "too_close_to_tell": 3}}, "TASK against r²SCAN": {"on_each_member's_sign": {"agree": 0, "disagree": 0, "too_close_to_tell": 3}, "on_each_pair's_order": {"agree": 0, "disagree": 0, "too_close_to_tell": 3}, "mean_difference": 0.0, "mean_absolute_difference_as_percent_of_the_mean_size": null, "mean_absolute_difference_in_changes_between_members_as_percent_of_their_mean_size": null}, "LAK against r²SCAN": {"on_each_member's_sign": {"agree": 0, "disagree": 0, "too_close_to_tell": 3}, "on_each_pair's_order": {"agree": 0, "disagree": 0, "too_close_to_tell": 3}, "mean_difference": 0.0, "mean_absolute_difference_as_percent_of_the_mean_size": null, "mean_absolute_difference_in_changes_between_members_as_percent_of_their_mean_size": null}, "HSE06 against r²SCAN": {"on_each_member's_sign": {"agree": 0, "disagree": 0, "too_close_to_tell": 2}, "on_each_pair's_order": {"agree": 0, "disagree": 0, "too_close_to_tell": 1}, "mean_difference": 0.0, "mean_absolute_difference_as_percent_of_the_mean_size": null, "mean_absolute_difference_in_changes_between_members_as_percent_of_their_mean_size": null}}}, {"quantity": "the gap between the cell's own filled and empty bands, at the undoped lattice, in eV", "methods_and_checks": ["Plane-wave PAW calculations in VASP 6.6.1 (our patched build) of ordered supercells with the undoped lattice, on r²SCAN's structures (with rVV10 in a layered host), with no spin–orbit coupling. Our own script unfolds their bands onto the host's. It's over the k-points that were run, and counts the dopant's own bands. It's negative where they overlap, and isn't given where the carriers are clearly free or a band is partly filled."], "members": [{"member": "1% of the Se sites (3.2×10²⁰ cm⁻³)", "r²SCAN": 1.128, "TASK": 1.385, "LAK": 1.194}, {"member": "2.08% of the Se sites (6.7×10²⁰ cm⁻³)", "HSE06": 1.472, "r²SCAN": 1.116, "TASK": 1.372, "LAK": 1.183}, {"member": "6.25% of the Se sites (2.0×10²¹ cm⁻³)", "HSE06": 1.419, "r²SCAN": 1.072, "TASK": 1.324, "LAK": 1.146}], "agreement": {"margin": 0.01, "all methods": {"on_each_member's_sign": {"agree": 3, "disagree": 0}, "on_each_pair's_order": {"agree": 3, "disagree": 0}}, "TASK against r²SCAN": {"on_each_member's_sign": {"agree": 3, "disagree": 0}, "on_each_pair's_order": {"agree": 3, "disagree": 0}, "mean_difference": 0.255, "mean_absolute_difference_as_percent_of_the_mean_size": 23.1, "mean_absolute_difference_in_changes_between_members_as_percent_of_their_mean_size": 8.9}, "LAK against r²SCAN": {"on_each_member's_sign": {"agree": 3, "disagree": 0}, "on_each_pair's_order": {"agree": 3, "disagree": 0}, "mean_difference": 0.069, "mean_absolute_difference_as_percent_of_the_mean_size": 6.2, "mean_absolute_difference_in_changes_between_members_as_percent_of_their_mean_size": 14.3}, "HSE06 against r²SCAN": {"on_each_member's_sign": {"agree": 2, "disagree": 0}, "on_each_pair's_order": {"agree": 1, "disagree": 0}, "mean_difference": 0.351, "mean_absolute_difference_as_percent_of_the_mean_size": 32.1, "mean_absolute_difference_in_changes_between_members_as_percent_of_their_mean_size": 20.5}}}, {"quantity": "the change in the gap between the host's band edges, at the undoped lattice, in eV", "methods_and_checks": ["Plane-wave PAW calculations in VASP 6.6.1 (our patched build) of ordered supercells with the undoped lattice, on r²SCAN's structures (with rVV10 in a layered host), with no spin–orbit coupling. Our own script unfolds their bands onto the host's. None of these functionals has the carriers' dynamical screening, which narrows a real doped crystal's gap, and only the hybrid has part of their exchange. The gap's narrowing by carriers missed our check: for Si in β-Ga₂O₃ and Zn in GaAs, HSE06 gave only about 12% of that inferred from measurements, and the meta-GGAs about 5%. For 11 isovalent dopants in tetrahedral hosts and In₂O₃, HSE06's change of gap, with the lattice free, always had the measured sign, and a median error of 0.02 eV, or 18% (15 to 34% in the meta-GGAs). It missed our check on the differences between one host's dopants. The array's shape matters. For 147 dopants in two shapes of cell, scaled to one concentration, r²SCAN's change of gap differed by a median of 0.012 eV (28% of it), and for one in ten by over 0.04 eV, or more than its own size. The edges are the host's own, at Γ and at 0.54 of the way from Γ to K, and each is the mean of any states that the dopant splits, at one k-point of the cell. Its own states, a split-off one or another valley may lie further into the gap."], "members": [{"member": "1% of the Se sites (3.2×10²⁰ cm⁻³)", "r²SCAN": -0.008, "TASK": -0.009, "LAK": -0.007}, {"member": "2.08% of the Se sites (6.7×10²⁰ cm⁻³)", "HSE06": -0.019, "r²SCAN": -0.015, "TASK": -0.018, "LAK": -0.013}, {"member": "6.25% of the Se sites (2.0×10²¹ cm⁻³)", "HSE06": -0.061, "r²SCAN": -0.05, "TASK": -0.06, "LAK": -0.043}], "agreement": {"margin": 0.01, "all methods": {"on_each_member's_sign": {"agree": 2, "disagree": 0, "too_close_to_tell": 1}, "on_each_pair's_order": {"agree": 2, "disagree": 0, "too_close_to_tell": 1}}, "TASK against r²SCAN": {"on_each_member's_sign": {"agree": 2, "disagree": 0, "too_close_to_tell": 1}, "on_each_pair's_order": {"agree": 2, "disagree": 0, "too_close_to_tell": 1}, "mean_difference": -0.00467, "mean_absolute_difference_as_percent_of_the_mean_size": 19.2, "mean_absolute_difference_in_changes_between_members_as_percent_of_their_mean_size": 21.4}, "LAK against r²SCAN": {"on_each_member's_sign": {"agree": 2, "disagree": 0, "too_close_to_tell": 1}, "on_each_pair's_order": {"agree": 2, "disagree": 0, "too_close_to_tell": 1}, "mean_difference": 0.00333, "mean_absolute_difference_as_percent_of_the_mean_size": 13.7, "mean_absolute_difference_in_changes_between_members_as_percent_of_their_mean_size": 14.3}, "HSE06 against r²SCAN": {"on_each_member's_sign": {"agree": 2, "disagree": 0}, "on_each_pair's_order": {"agree": 1, "disagree": 0}, "mean_difference": -0.0075, "mean_absolute_difference_as_percent_of_the_mean_size": 23.1, "mean_absolute_difference_in_changes_between_members_as_percent_of_their_mean_size": 20.0}}}, {"quantity": "the change in the gap once the lattice is free, in eV", "methods_and_checks": ["Plane-wave PAW calculations in VASP 6.6.1 (our patched build) of ordered supercells with the undoped lattice, on r²SCAN's structures (with rVV10 in a layered host), with no spin–orbit coupling. Our own script unfolds their bands onto the host's. None of these functionals has the carriers' dynamical screening, which narrows a real doped crystal's gap, and only the hybrid has part of their exchange. The gap's narrowing by carriers missed our check: for Si in β-Ga₂O₃ and Zn in GaAs, HSE06 gave only about 12% of that inferred from measurements, and the meta-GGAs about 5%. For 11 isovalent dopants in tetrahedral hosts and In₂O₃, HSE06's change of gap, with the lattice free, always had the measured sign, and a median error of 0.02 eV, or 18% (15 to 34% in the meta-GGAs). It missed our check on the differences between one host's dopants. The array's shape matters. For 147 dopants in two shapes of cell, scaled to one concentration, r²SCAN's change of gap differed by a median of 0.012 eV (28% of it), and for one in ten by over 0.04 eV, or more than its own size. The edges are the host's own, at Γ and at 0.54 of the way from Γ to K, and each is the mean of any states that the dopant splits, at one k-point of the cell. Its own states, a split-off one or another valley may lie further into the gap. To that is added the undoped host's change of gap, in r²SCAN+rVV10, under the strain that would free the doped cell."], "members": [{"member": "1% of the Se sites (3.2×10²⁰ cm⁻³)", "r²SCAN": -0.001, "TASK": -0.002, "LAK": 0.0}, {"member": "2.08% of the Se sites (6.7×10²⁰ cm⁻³)", "HSE06": -0.003, "r²SCAN": 0.001, "TASK": -0.003, "LAK": 0.002}, {"member": "6.25% of the Se sites (2.0×10²¹ cm⁻³)", "HSE06": -0.018, "r²SCAN": -0.006, "TASK": -0.016, "LAK": 0.0}], "agreement": {"margin": 0.01, "all methods": {"on_each_member's_sign": {"agree": 0, "disagree": 0, "too_close_to_tell": 3}, "on_each_pair's_order": {"agree": 0, "disagree": 0, "too_close_to_tell": 3}}, "TASK against r²SCAN": {"on_each_member's_sign": {"agree": 0, "disagree": 0, "too_close_to_tell": 3}, "on_each_pair's_order": {"agree": 0, "disagree": 0, "too_close_to_tell": 3}, "mean_difference": -0.005, "mean_absolute_difference_as_percent_of_the_mean_size": null, "mean_absolute_difference_in_changes_between_members_as_percent_of_their_mean_size": null}, "LAK against r²SCAN": {"on_each_member's_sign": {"agree": 0, "disagree": 0, "too_close_to_tell": 3}, "on_each_pair's_order": {"agree": 0, "disagree": 0, "too_close_to_tell": 3}, "mean_difference": 0.00267, "mean_absolute_difference_as_percent_of_the_mean_size": null, "mean_absolute_difference_in_changes_between_members_as_percent_of_their_mean_size": null}, "HSE06 against r²SCAN": {"on_each_member's_sign": {"agree": 0, "disagree": 0, "too_close_to_tell": 2}, "on_each_pair's_order": {"agree": 0, "disagree": 0, "too_close_to_tell": 1}, "mean_difference": -0.008, "mean_absolute_difference_as_percent_of_the_mean_size": null, "mean_absolute_difference_in_changes_between_members_as_percent_of_their_mean_size": null}}}, {"quantity": "the lattice's mean linear strain over the dopants' density, in Å³", "methods_and_checks": ["r²SCAN+rVV10 in VASP 6.6.1 (our patched build): the stress of an ordered supercell, relaxed at the undoped lattice, over the host's stiffness. Against measured lattices, for 17 dopants in Si, Ge, diamond, GaAs, GaSb and two oxides, the median error in the strain over the dopants' density was 0.25 Å³, or 9%, with every sign right, which passed our check. In those oxides, Nb's in SrTiO₃ was 1% too large, and Sn's in In₂O₃ 37% too small. It has no layered host."], "members": [{"member": "1% of the Se sites (3.2×10²⁰ cm⁻³)", "r²SCAN+rVV10": 3.05}, {"member": "2.08% of the Se sites (6.7×10²⁰ cm⁻³)", "r²SCAN+rVV10": 3.05}, {"member": "6.25% of the Se sites (2.0×10²¹ cm⁻³)", "r²SCAN+rVV10": 2.93}]}, {"quantity": "the strain across c over the dopants' density, in Å³", "methods_and_checks": ["r²SCAN+rVV10 in VASP 6.6.1 (our patched build): the stress of an ordered supercell, relaxed at the undoped lattice, over the host's stiffness. Against measured lattices, for 17 dopants in Si, Ge, diamond, GaAs, GaSb and two oxides, the median error in the strain over the dopants' density was 0.25 Å³, or 9%, with every sign right, which passed our check. In those oxides, Nb's in SrTiO₃ was 1% too large, and Sn's in In₂O₃ 37% too small. It has no layered host."], "members": [{"member": "1% of the Se sites (3.2×10²⁰ cm⁻³)", "r²SCAN+rVV10": 1.98}, {"member": "2.08% of the Se sites (6.7×10²⁰ cm⁻³)", "r²SCAN+rVV10": 1.98}, {"member": "6.25% of the Se sites (2.0×10²¹ cm⁻³)", "r²SCAN+rVV10": 1.95}]}, {"quantity": "the strain along c over the dopants' density, in Å³", "methods_and_checks": ["r²SCAN+rVV10 in VASP 6.6.1 (our patched build): the stress of an ordered supercell, relaxed at the undoped lattice, over the host's stiffness. Against measured lattices, for 17 dopants in Si, Ge, diamond, GaAs, GaSb and two oxides, the median error in the strain over the dopants' density was 0.25 Å³, or 9%, with every sign right, which passed our check. In those oxides, Nb's in SrTiO₃ was 1% too large, and Sn's in In₂O₃ 37% too small. It has no layered host."], "members": [{"member": "1% of the Se sites (3.2×10²⁰ cm⁻³)", "r²SCAN+rVV10": 5.17}, {"member": "2.08% of the Se sites (6.7×10²⁰ cm⁻³)", "r²SCAN+rVV10": 5.19}, {"member": "6.25% of the Se sites (2.0×10²¹ cm⁻³)", "r²SCAN+rVV10": 4.88}]}]}